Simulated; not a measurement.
{"formula": "LiY2AlO", "space_group": "P4/mmm", "property": "optical response and colour of a metal", "method": {"name": "r²SCAN", "program": "dft", "known_error": "In our tests on 21 metals, its reflectance near 633 nm missed the measured one by 4 percentage points in the median, but by 19 to 28 in copper, TiN and AuAl₂, and in an earlier test by 38 in VN."}, "notes": ["The spectrum is that of independent particles, without local fields or spin–orbit coupling. The free electrons' damping isn't calculated, but taken as 0.1 eV. The transitions between bands are smeared by 0.1 eV, and their lifetimes, which would smooth peaks and dips, are left out.", "A reflectance is a flat surface's at normal incidence, and the colour is that of its mirror reflection in daylight. They and ε are means over polarisations. The film is free-standing and has that mean ε, and the sunlight is AM1.5G. The sphere is far smaller than the wavelength, and a value for a range is a mean over photon energy. The dip is the lowest clear local minimum from 390 to 750 nm, and its place is only rough.", "The lowest plasmon is taken as the first energy at which ε₁ rises through zero with an ε₂ under 2, or under 5 if that zero is sharp. The strongest peak of energy loss can lie far higher. Over 8 eV ε₁ often grazes zero, so the plasmon can be many eV wide, and another zero could have counted. Its energy hasn't been tested against measurement."], "structure": {"cell": {"a": 4.764, "c": 4.095}, "sites": [["Li", "1a", 0, 0, 0], ["Y", "2e", 0, 0.5, 0.5], ["Al", "1c", 0.5, 0.5, 0], ["O", "1b", 0, 0, 0.5]], "relaxed_in": "r²SCAN", "starting_structure": "a calculated one from the Open Quantum Materials Database"}, "values": {"unscreened_plasma_energy_of_free_electrons_eV": 1.89, "least_unscreened_plasma_energy_over_polarisations_eV": 1.6, "polarisation_of_plasmon_and_onset": "along c", "lowest_plasmon_eV": 11.19, "interband_onset_eV": null, "reflectance_percent": {"450 nm": 39, "550 nm": 44, "633 nm": 48, "650 nm": 48}, "permittivity_at_633_nm": {"ε1": 1.4, "ε2": 15}, "dip_in_reflectance": {"wavelength_nm": 400, "reflectance_percent": 39}, "interband_ε2": {"0.5 eV": 24, "0.75 eV": 28, "1 eV": 17, "1.25 eV": 17, "1.5 eV": 18, "2 eV": 14, "3 eV": 9.9, "5 eV": 5.3}, "colour_CIELAB": {"L*": 72, "a*": 1, "b*": 5, "C*": 5}, "sunlight_absorbed_by_an_opaque_piece_percent": 53, "daylight_through_a_10_nm_film_percent": 35, "width_of_hyperbolic_range_eV": 0.0, "absorption_of_a_small_sphere_in_water_um2_per_um3": {"400 to 700 nm": 19, "700 to 1350 nm": 5.8}, "mean_interband_ε2_from_800_to_2500_nm": 21}, "ground_state": {"method": "r²SCAN", "program": "dft", "energy_above_hull_meV_per_atom": 0, "magnetic_order": "none"}, "notes_on_the_results": {"notes": ["The free electrons' plasma energy is 1.89 eV (1.6 across c and 2.4 along c). The plasmon is given for light polarised along c, where the crystal conducts best. That polarisation's ε₁ first rises through zero at 0.30 eV, but with an ε₂ of 34 that is too damped to count as a plasmon. The lowest zero that is sharp, or has little loss, is the plasmon at 11.19 eV.", "Up to 8 eV, the mean ε₂ of the transitions between bands has local peaks of 28 at 0.7 eV and 5.4 at 6.6 eV. For light polarised along c, the ε₂ of the transitions between bands is already over 1 at 0.3 eV, the lowest energy that is looked at, so no onset is given. A clear window, in which it stays under 1 just above the plasmon, is looked for only where the plasmon lies under 5 eV.", "The absorption of a small sphere of it in water has no strong, clear peak between 0.5 and 5 eV, but rises to 82 μm² per μm³ by 5 eV. The sphere's plasmon needs ε₁ near −3.5 and a small ε₂.", "From 5.47 eV to 6.58 eV, ε₁ is negative for one polarisation and positive for another, and that is the widest of several such stretches. But to count as hyperbolic it has to be larger in size than ε₂ in both, and no such range is 0.05 eV wide. Within that stretch it comes nearest at 6.16 eV, where ε is 2.1 + 3.9i across c and −2.3 + 4.1i along c."]}, "run_times": {"this_property": ["r²SCAN single point with independent-particle optics (5 atoms, 686 k-points, 56 bands, k·p interpolation between the k-points): 33 s on 4 vCPUs (Intel Xeon)."]}}